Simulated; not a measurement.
{"formula": "Zr2MnZn6", "space_group": "P-3m1", "property": "magnetic ground state among collinear orders", "method": {"name": "r²SCAN", "program": "dft", "known_error": "On metals of V to Ni other than oxides and halides in our tests, it told rightly whether a magnet has a net moment or is an antiferromagnet in 82 of 96, made strong magnets' net moments 14% too large on average, and gave moments to 13 of 22 that have no magnetic order. Its competing phases and elements may have used any of our builds. Put on one zero, their energies agreed within 0.13 meV per atom in nine of ten, but about one magnetic run in fifty ended in another state."}, "notes": ["The moments are spins alone, and a site's is that within a sphere whose radius is about 0.4 of its atom's shortest bond.", "Plain r²SCAN's moments in the antiferromagnetic metals that we tested were about right where the measured ones are large, but 1 to 2 μB too high where those are about 2 μB or less. Plain r²SCAN also gives moments, small or large, to many metals that have no magnetic order."], "caution": "Some of these results are doubtful; see the notes after them.", "structure": {"cell": {"a": 5.478, "c": 5.551}, "sites": [["Zr", "2d", "1/3", "2/3", 0.1364], ["Mn", "1a", 0, 0, 0], ["Zn", "6i", 0.1789, 0.8211, 0.6686]], "relaxed_in": "r²SCAN", "starting_structure": "a calculated one from the Alexandria database"}, "values": {"magnetic_order": "antiferromagnetic", "kind_of_order_is_decided_in_this_method": true, "net_moment_μB_per_formula_unit": 0.0, "site_moments_μB": {"Zr": [0.05, -0.05], "Mn": [3.55, -3.55]}, "list_of_orders": [{"order": "the ground state's order (spins opposed in 2/3 of the Mn–Mn pairs at 5.44 Å and all at 5.63 Å)", "energy_meV_per_magnetic_atom": -28}, {"order": "spins opposed in 2/3 of the Mn–Mn pairs at 5.44 Å and none at 5.63 Å", "energy_meV_per_magnetic_atom": -8.1}, {"order": "parallel spins", "energy_meV_per_magnetic_atom": 0}, {"order": "spins opposed in none of the Mn–Mn pairs at 5.44 Å and all at 5.63 Å", "energy_meV_per_magnetic_atom": 16.6}]}, "ground_state": {"method": "r²SCAN", "program": "dft", "energy_above_hull_meV_per_atom": 50}, "notes_on_the_results": {"notes": ["By their coarse meshes of k-points, the list's energies can be several meV off.", "Spins are opposed in 2/3 of the Mn–Mn pairs at 5.48 Å and in all at 5.55 Å. The spins form alternating (011) layers, 3.6 Å apart.", "This is the lowest state found from five collinear starts. The list's distances and energies, per Mn, are from rougher runs with fewer k-points, on the structure relaxed from parallel spins. With the two compared states relaxed and with the full k-points, this state lies 42 meV per Mn below parallel spins.", "By our own fit to the orders' energies, the Mn–Mn pairs at 5.44 Å favour opposed spins, yet this order has 1/3 of them parallel. So a non-collinear order, which this search leaves out, is likely to be lower.", "In its magnetic order, a distortion strains the crystal by up to 0.5% and shifts atoms by up to 0.01 Å, which is averaged out in the structure that is given."]}}